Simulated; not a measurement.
{"material": "amorphous Al₀.₇Ga₀.₃O₁.₅ on monolayer WSe₂", "family": "amorphous insulators on monolayer channels", "design": {"channel": "WSe2", "host": "Al", "guest": "Ga", "share": 0.3, "nitrogen": 0}, "what": "one periodic stack of amorphous Al₀.₇Ga₀.₃O₁.₅ and monolayer WSe₂, with two interfaces", "formula": "Al42Ga18W12H8O94Se24", "method": "A stack is periodic, with one perfect trigonal prismatic sheet of 12 formula units between the two faces of a film of the insulator. The film was melted and quenched alone by the learned potential PET-MAD, with every mass set to 25 u, and four hydrogens on each face, which extra anions balance (two H₂O in an oxide). Restraints kept it within 21 Å, the anions apart, and each hydrogen on an anion near its face. That potential, with D3's dispersion, laid the sheet on the film and set the stack's height. Then r²SCAN+rVV10 relaxed its atoms for up to about eight steps at Γ, and r²SCAN at one other k-point lined up the sheet and the film's middle by the potentials at their atoms. The insulator's edges are medians over 6 cells of the glass alone, which PET-MAD quenched and r²SCAN relaxed. They are from PBE0 with 1/ε∞ of exact exchange, in one snapshot of PET-MAD's zero-point and 300 K vibrations. The sheet is cut from the 2H crystal, as r²SCAN+rVV10 relaxes that. Its edges are the free sheet's in HSE06, each moved as spin–orbit coupling moves r²SCAN's. The code is our DFT code, but for the crystal, the spin–orbit shifts and the glass's ε∞, which are VASP's.", "check_against_measurements": {"summary": "This method failed its check, against 20 barriers for holes by photoemission on MoS₂ and WS₂ of one or more layers. A change of insulator was 1.31 eV off (root mean square), where 0.5 was allowed and predicting no change gives 1.28. The values were 1.0 eV off, and the worst, one each of TiO₂ and ZnO, 2.5 eV. Three changes of channel on silica were 0.95 eV off, against 0.57. Six conduction edges by internal photoemission were from 0.4 eV too low to 1.4 eV too high. These figures are from before hydrogen was tethered to the anions in the melt. The channel's gap, which the barrier for electrons subtracts, is unchecked, as are the density, the permittivity and the bonds.", "properties": {}}, "caveats": ["The barriers rest on the dipoles of the film's faces, which the potential and the assumed amount of hydrogen set, and the standard errors leave that out. The potential feels no long-range field, and nothing keeps a film unpolarised. So a stack's barriers are for the film's middle, between faces whose own can differ by 2 eV. An insulator that is grown on a sheet may meet it quite differently, and its screening of the sheet's gap isn't included.", "A stack has a gap if r²SCAN gives it over 0.3 eV at its one k-point. The others are averaged in, and the mean is unsound if they are the majority.", "By our own rule, a cell is partly crystallised if its cations' strongest Bragg peak is over half a perfect crystal's. Glassy ones have 0.15 to 0.4 of it, and some lie between.", "The hybrid's gaps of these glasses can miss those of real films by about 2 eV either way. Silica's is 9.9 eV against a measured 8.9 (Afanas'ev and Stesmans, 2000).", "The quick quench leaves defects in some films, such as molecules of water, or silicon with under four anions."], "this_stack": {"electron_barrier_ev": 0.242, "hole_barrier_ev": 4.204, "r2scan_gap_at_one_k_point_ev": 1.84}, "mean_of_all_stacks": {"electron_barrier_ev": 0.31, "hole_barrier_ev": 4.136, "percent_with_a_gap": 100.0}, "partly_crystallised": false, "strongest_bragg_peak_of_the_cations": 0.146, "closest_pair_across_without_hydrogen": {"atoms": "Se–O", "angstrom": 2.94}, "hydrogens_on_no_anion": 0, "oxygens_with_two_or_more_hydrogens": 1, "quench_ps": 14.4, "structure_from_learned_potential": {"lattice_angstrom": [[11.424, 0.0, 0.0], [-5.712, 9.894, 0.0], [0.0, 0.0, 25.956]], "sites_fractional": [["W", 0.1683, 0.6577, 0.0698], ["Se", 0.8348, 0.3255, 0.0057], ["Se", 0.834, 0.3229, 0.1343], ["W", 0.3342, 0.9928, 0.0684], ["Se", 0.0001, 0.6559, 0.0075], ["Se", 0.0019, 0.6585, 0.1343], ["W", 0.168, 0.1584, 0.0693], ["Se", 0.8345, 0.8245, 0.0058], ["Se", 0.834, 0.8253, 0.134], ["W", 0.334, 0.4905, 0.0692], ["Se", 0.0011, 0.1581, 0.0053], ["Se", 0.0013, 0.1578, 0.1338], ["W", 0.5009, 0.8256, 0.0688], ["Se", 0.1674, 0.491, 0.0055], ["Se", 0.1685, 0.4916, 0.1338], ["W", 0.5004, 0.3242, 0.0693], ["Se", 0.1655, 0.9903, 0.0054], ["Se", 0.1684, 0.9921, 0.1335], ["W", 0.6679, 0.6585, 0.0698], ["Se", 0.3347, 0.3243, 0.0048], ["Se", 0.334, 0.3245, 0.1335], ["W", 0.8341, 0.9916, 0.0696], ["Se", 0.5015, 0.6577, 0.0053], ["Se", 0.5001, 0.6587, 0.133], ["W", 0.6678, 0.1582, 0.0694], ["Se", 0.3334, 0.8242, 0.0046], ["Se", 0.3344, 0.8276, 0.1318], ["W", 0.8339, 0.4898, 0.0708], ["Se", 0.502, 0.159, 0.0047], ["Se", 0.5002, 0.1575, 0.1332], ["W", 0.0005, 0.8249, 0.0702], ["Se", 0.6696, 0.4918, 0.0064], ["Se", 0.6661, 0.4907, 0.1336], ["W", 0.001, 0.3244, 0.0698], ["Se", 0.6683, 0.9919, 0.005], ["Se", 0.6666, 0.991, 0.1336], ["O", 0.013, 0.3516, 0.7266], ["Ga", 0.8287, 0.8461, 0.5588], ["O", 0.808, 0.1658, 0.361], ["O", 0.5108, 0.4615, 0.6112], ["O", 0.6695, 0.9015, 0.4082], ["O", 0.529, 0.4421, 0.3059], ["Al", 0.2822, 0.0529, 0.4345], ["O", 0.0282, 0.0614, 0.6842], ["O", 0.1876, 0.0972, 0.7717], ["O", 0.03, 0.8497, 0.8165], ["Al", 0.2439, 0.2554, 0.5184], ["Al", 0.2887, 0.8306, 0.6978], ["Al", 0.2286, 0.5976, 0.6486], ["O", 0.2858, 0.353, 0.8605], ["Al", 0.6941, 0.0406, 0.6017], ["Al", 0.3594, 0.8966, 0.7969], ["Ga", 0.7985, 0.5543, 0.5347], ["O", 0.0647, 0.6364, 0.3988], ["Al", 0.3674, 0.8437, 0.3985], ["O", 0.8168, 0.5632, 0.8582], ["Al", 0.6319, 0.7207, 0.7856], ["O", 0.5442, 0.7354, 0.5004], ["O", 0.1863, 0.4818, 0.3385], ["O", 0.7336, 0.663, 0.5626], ["O", 0.9649, 0.8489, 0.3891], ["O", 0.28, 0.3583, 0.7506], ["O", 0.2396, 0.368, 0.5749], ["Ga", 0.1946, 0.3882, 0.8092], ["O", 0.5817, 0.4038, 0.4124], ["O", 0.4016, 0.8676, 0.4683], ["O", 0.5195, 0.0109, 0.3819], ["Ga", 0.6847, 0.364, 0.7159], ["O", 0.443, 0.1191, 0.4716], ["Ga", 0.8689, 0.2288, 0.6889], ["O", 0.1232, 0.0145, 0.3114], ["Al", 0.6708, 0.0421, 0.7971], ["O", 0.0449, 0.2251, 0.8144], ["O", 0.4156, 0.8398, 0.7411], ["Al", 0.1528, 0.4313, 0.5357], ["Al", 0.4539, 0.3484, 0.3621], ["O", 0.6331, 0.2578, 0.3204], ["Al", 0.7186, 0.5668, 0.4084], ["Al", 0.1515, 0.9972, 0.5518], ["O", 0.3028, 0.2478, 0.6629], ["O", 0.3092, 0.5099, 0.6704], ["O", 0.2397, 0.5525, 0.7784], ["Al", 0.8449, 0.6698, 0.719], ["O", 0.7635, 0.3034, 0.6699], ["O", 0.6027, 0.957, 0.2837], ["O", 0.1369, 0.9341, 0.4855], ["O", 0.8601, 0.3677, 0.4577], ["O", 0.3537, 0.7496, 0.2333], ["Al", 0.2119, 0.9322, 0.3219], ["Al", 0.5145, 0.0213, 0.4979], ["O", 0.1273, 0.5342, 0.5941], ["O", 0.2198, 0.842, 0.5655], ["Ga", 0.8576, 0.7348, 0.8412], ["Al", 0.376, 0.5407, 0.7402], ["O", 0.8084, 0.5619, 0.3544], ["O", 0.8378, 0.8604, 0.4869], ["O", 0.3494, 0.7704, 0.6394], ["O", 0.2672, 0.8484, 0.8525], ["Al", 0.6921, 0.5809, 0.6287], ["O", 0.4404, 0.2701, 0.8277], ["O", 0.5371, 0.2444, 0.6153], ["O", 0.7347, 0.4848, 0.2573], ["O", 0.6764, 0.6912, 0.4067], ["O", 0.3638, 0.6736, 0.4143], ["O", 0.3103, 0.1527, 0.5607], ["Al", 0.1078, 0.9213, 0.7591], ["Ga", 0.9691, 0.8372, 0.4573], ["O", 0.2417, 0.1792, 0.45], ["Al", 0.9606, 0.1466, 0.572], ["O", 0.9918, 0.7861, 0.908], ["O", 0.7949, 0.987, 0.5644], ["O", 0.5715, 0.5094, 0.8969], ["O", 0.2014, 0.0532, 0.8862], ["O", 0.9585, 0.1619, 0.2857], ["O", 0.5047, 0.2178, 0.7245], ["O", 0.7988, 0.7474, 0.6592], ["Al", 0.6844, 0.0628, 0.4057], ["Ga", 0.4048, 0.162, 0.6651], ["O", 0.9663, 0.427, 0.8145], ["Al", 0.389, 0.7056, 0.48], ["O", 0.079, 0.1134, 0.5417], ["O", 0.6946, 0.5181, 0.6943], ["O", 0.6956, 0.3398, 0.7871], ["Al", 0.0026, 0.0536, 0.3284], ["O", 0.5342, 0.6848, 0.7203], ["O", 0.25, 0.9063, 0.7509], ["O", 0.0969, 0.7505, 0.3067], ["O", 0.8383, 0.6196, 0.4598], ["O", 0.7864, 0.4972, 0.6038], ["O", 0.883, 0.158, 0.6298], ["Al", 0.4898, 0.1157, 0.3387], ["Ga", 0.9637, 0.5445, 0.454], ["Al", 0.3608, 0.5731, 0.3618], ["O", 0.8189, 0.9215, 0.3247], ["O", 0.3883, 0.1738, 0.3702], ["Ga", 0.004, 0.3043, 0.3352], ["O", 0.7808, 0.7152, 0.7718], ["O", 0.6282, 0.961, 0.6607], ["Al", 0.3712, 0.9059, 0.6008], ["Al", 0.846, 0.4797, 0.8103], ["Al", 0.9215, 0.2594, 0.7946], ["O", 0.2541, 0.9186, 0.3906], ["Al", 0.5611, 0.8493, 0.7119], ["Ga", 0.9776, 0.7148, 0.3591], ["O", 0.9571, 0.4373, 0.315], ["O", 0.427, 0.366, 0.5104], ["O", 0.4855, 0.5574, 0.8], ["Al", 0.1429, 0.8861, 0.8708], ["Al", 0.1435, 0.6677, 0.5522], ["Ga", 0.0671, 0.5278, 0.7506], ["O", 0.5201, 0.0531, 0.8059], ["Al", 0.2017, 0.2922, 0.419], ["O", 0.9994, 0.8959, 0.5915], ["O", 0.7108, 0.7645, 0.8556], ["O", 0.7867, 0.1448, 0.8456], ["O", 0.6858, 0.1044, 0.4724], ["O", 0.0117, 0.8218, 0.707], ["O", 0.6471, 0.3712, 0.5258], ["O", 0.784, 0.1542, 0.7513], ["Al", 0.3413, 0.404, 0.6305], ["O", 0.913, 0.5671, 0.7504], ["Ga", 0.5211, 0.3065, 0.4714], ["Al", 0.5253, 0.2091, 0.792], ["O", 0.3754, 0.9923, 0.2929], ["O", 0.5157, 0.6678, 0.3281], ["O", 0.3373, 0.9808, 0.6551], ["Al", 0.9625, 0.8986, 0.6592], ["O", 0.1914, 0.3611, 0.4783], ["O", 0.7354, 0.2071, 0.5679], ["Al", 0.6666, 0.7941, 0.3552], ["Al", 0.4271, 0.8647, 0.2828], ["Al", 0.4814, 0.3198, 0.568], ["Al", 0.4619, 0.4332, 0.846], ["O", 0.6459, 0.8873, 0.7767], ["O", 0.5206, 0.9812, 0.5643], ["O", 0.977, 0.2858, 0.5343], ["O", 0.1566, 0.6508, 0.6978], ["Ga", 0.1368, 0.6126, 0.3318], ["Ga", 0.7742, 0.0553, 0.3013], ["Ga", 0.1734, 0.1964, 0.7174], ["Ga", 0.7861, 0.4112, 0.3151], ["Al", 0.6749, 0.7965, 0.458], ["O", 0.2305, 0.6082, 0.5105], ["Al", 0.8192, 0.251, 0.5066], ["O", 0.3252, 0.7612, 0.3356], ["O", 0.0669, 0.2012, 0.3748], ["O", 0.9853, 0.6036, 0.5229], ["Ga", 0.2431, 0.176, 0.8382], ["O", 0.3475, 0.4116, 0.3829], ["Al", 0.714, 0.3201, 0.6068], ["H", 0.405, 0.712, 0.219], ["H", 0.7142, 0.4382, 0.2245], ["H", 0.6411, 0.4654, 0.274], ["H", 0.5263, 0.5274, 0.3062], ["H", 0.8226, 0.1157, 0.8731], ["H", 0.6576, 0.5123, 0.892], ["H", 0.9625, 0.6923, 0.9146], ["H", 0.6543, 0.6922, 0.88]]}, "structure_after_r2scan": {"lattice_angstrom": [[11.424, 0.0, 0.0], [-5.712, 9.894, 0.0], [0.0, 0.0, 25.956]], "sites_fractional": [["W", 0.0685, 0.5961, 0.0704], ["Se", 0.735, 0.2631, 0.0071], ["Se", 0.7351, 0.2619, 0.1362], ["W", 0.2343, 0.9296, 0.0708], ["Se", 0.8992, 0.595, 0.0075], ["Se", 0.9037, 0.5975, 0.1352], ["W", 0.0688, 0.0972, 0.0718], ["Se", 0.7354, 0.7623, 0.0064], ["Se", 0.7355, 0.7635, 0.1356], ["W", 0.2351, 0.429, 0.071], ["Se", 0.9024, 0.0968, 0.0069], ["Se", 0.9007, 0.0957, 0.1357], ["W", 0.4008, 0.7629, 0.0705], ["Se", 0.0685, 0.4286, 0.0065], ["Se", 0.0688, 0.4303, 0.1353], ["W", 0.4012, 0.2622, 0.072], ["Se", 0.0681, 0.9321, 0.0074], ["Se", 0.0688, 0.9299, 0.1359], ["W", 0.5695, 0.5963, 0.0712], ["Se", 0.2355, 0.2623, 0.007], ["Se", 0.235, 0.2634, 0.1362], ["W", 0.7352, 0.9292, 0.0707], ["Se", 0.4025, 0.5956, 0.0065], ["Se", 0.4021, 0.5964, 0.1347], ["W", 0.5683, 0.0962, 0.0713], ["Se", 0.2344, 0.7634, 0.0058], ["Se", 0.2334, 0.7623, 0.1345], ["W", 0.7346, 0.4285, 0.072], ["Se", 0.4019, 0.0969, 0.0069], ["Se", 0.401, 0.0946, 0.1358], ["W", 0.9021, 0.7641, 0.0712], ["Se", 0.568, 0.4277, 0.0079], ["Se", 0.5682, 0.4296, 0.1363], ["W", 0.9018, 0.263, 0.0714], ["Se", 0.5684, 0.93, 0.0065], ["Se", 0.5684, 0.929, 0.1347], ["O", 0.0357, 0.3656, 0.7253], ["Ga", 0.8494, 0.8592, 0.5591], ["O", 0.8302, 0.1826, 0.3608], ["O", 0.5311, 0.4733, 0.6112], ["O", 0.6919, 0.9178, 0.4081], ["O", 0.5491, 0.4567, 0.3052], ["Al", 0.3034, 0.0689, 0.4337], ["O", 0.0504, 0.0723, 0.6871], ["O", 0.2149, 0.1099, 0.7729], ["O", 0.0544, 0.8613, 0.8172], ["Al", 0.2649, 0.2696, 0.5179], ["Al", 0.3105, 0.8433, 0.6969], ["Al", 0.2486, 0.6094, 0.6483], ["O", 0.3097, 0.3624, 0.8604], ["Al", 0.7152, 0.0529, 0.601], ["Al", 0.3838, 0.9066, 0.7953], ["Ga", 0.8187, 0.567, 0.5342], ["O", 0.085, 0.6507, 0.398], ["Al", 0.3877, 0.859, 0.3977], ["O", 0.835, 0.5721, 0.8567], ["Al", 0.6567, 0.7331, 0.7862], ["O", 0.5643, 0.7493, 0.4995], ["O", 0.208, 0.4988, 0.3374], ["O", 0.7548, 0.6761, 0.5626], ["O", 0.9867, 0.8635, 0.389], ["O", 0.307, 0.3727, 0.7504], ["O", 0.2603, 0.3816, 0.5748], ["Ga", 0.2205, 0.3997, 0.8093], ["O", 0.6018, 0.4206, 0.4121], ["O", 0.4221, 0.8823, 0.4676], ["O", 0.5405, 0.0266, 0.382], ["Ga", 0.7099, 0.3772, 0.7158], ["O", 0.4636, 0.1337, 0.471], ["Ga", 0.8924, 0.2405, 0.6881], ["O", 0.1444, 0.0318, 0.3114], ["Al", 0.6954, 0.0546, 0.7967], ["O", 0.07, 0.237, 0.8107], ["O", 0.4386, 0.851, 0.739], ["Al", 0.1736, 0.4458, 0.5356], ["Al", 0.4747, 0.3646, 0.3615], ["O", 0.6548, 0.275, 0.3222], ["Al", 0.7396, 0.5823, 0.4075], ["Al", 0.1725, 0.0111, 0.5514], ["O", 0.3231, 0.2598, 0.663], ["O", 0.3306, 0.5235, 0.6703], ["O", 0.2632, 0.5637, 0.7784], ["Al", 0.8679, 0.6817, 0.719], ["O", 0.7849, 0.3135, 0.6693], ["O", 0.6244, 0.9758, 0.2843], ["O", 0.1581, 0.9492, 0.4849], ["O", 0.8815, 0.3832, 0.4578], ["O", 0.3756, 0.7772, 0.2309], ["Al", 0.2326, 0.949, 0.3214], ["Al", 0.535, 0.0363, 0.4972], ["O", 0.147, 0.5467, 0.5936], ["O", 0.2389, 0.8571, 0.5649], ["Ga", 0.8822, 0.7456, 0.8419], ["Al", 0.4003, 0.5543, 0.7403], ["O", 0.829, 0.5778, 0.3533], ["O", 0.8586, 0.8726, 0.487], ["O", 0.3665, 0.7823, 0.6372], ["O", 0.291, 0.8529, 0.8505], ["Al", 0.7132, 0.5932, 0.6287], ["O", 0.468, 0.2843, 0.8285], ["O", 0.5583, 0.2569, 0.6149], ["O", 0.7527, 0.4939, 0.2546], ["O", 0.6991, 0.7079, 0.4062], ["O", 0.3827, 0.6885, 0.4135], ["O", 0.3309, 0.1665, 0.5604], ["Al", 0.1309, 0.9338, 0.7596], ["Ga", 0.9907, 0.852, 0.457], ["O", 0.2623, 0.1945, 0.4496], ["Al", 0.9813, 0.1598, 0.5705], ["O", 0.0216, 0.786, 0.908], ["O", 0.8149, 0.0005, 0.5626], ["O", 0.595, 0.5262, 0.8973], ["O", 0.2297, 0.0593, 0.8868], ["O", 0.9803, 0.1806, 0.2851], ["O", 0.5277, 0.2324, 0.7244], ["O", 0.8216, 0.7602, 0.6589], ["Al", 0.7061, 0.0788, 0.4051], ["Ga", 0.4272, 0.1764, 0.6654], ["O", 0.9908, 0.4395, 0.8141], ["Al", 0.4092, 0.7202, 0.4791], ["O", 0.1, 0.1274, 0.5404], ["O", 0.7176, 0.5303, 0.6939], ["O", 0.7204, 0.3485, 0.7864], ["Al", 0.0244, 0.0725, 0.3274], ["O", 0.5584, 0.6965, 0.72], ["O", 0.273, 0.9181, 0.7505], ["O", 0.118, 0.7672, 0.3064], ["O", 0.8581, 0.6322, 0.4591], ["O", 0.8066, 0.5088, 0.6032], ["O", 0.9066, 0.1691, 0.6291], ["Al", 0.5111, 0.1322, 0.3391], ["Ga", 0.985, 0.56, 0.4536], ["Al", 0.3824, 0.5893, 0.3609], ["O", 0.8416, 0.9395, 0.3246], ["O", 0.4093, 0.1899, 0.3708], ["Ga", 0.0266, 0.3225, 0.3343], ["O", 0.8049, 0.7281, 0.7716], ["O", 0.6503, 0.9714, 0.6597], ["Al", 0.3912, 0.9209, 0.6], ["Al", 0.869, 0.4901, 0.81], ["Al", 0.9458, 0.2722, 0.7936], ["O", 0.2744, 0.9338, 0.3902], ["Al", 0.5857, 0.8609, 0.7115], ["Ga", 0.9984, 0.7298, 0.3586], ["O", 0.978, 0.454, 0.3142], ["O", 0.4478, 0.3793, 0.5102], ["O", 0.5092, 0.5709, 0.8004], ["Al", 0.169, 0.8915, 0.8711], ["Al", 0.1642, 0.682, 0.5522], ["Ga", 0.0914, 0.5403, 0.7507], ["O", 0.5434, 0.0641, 0.8045], ["Al", 0.2228, 0.3082, 0.4187], ["O", 0.0208, 0.9117, 0.5919], ["O", 0.7364, 0.7775, 0.8556], ["O", 0.812, 0.1591, 0.8443], ["O", 0.7064, 0.1196, 0.472], ["O", 0.0349, 0.8335, 0.7072], ["O", 0.6676, 0.3843, 0.5252], ["O", 0.8089, 0.1649, 0.7505], ["Al", 0.3612, 0.4158, 0.6308], ["O", 0.9343, 0.5771, 0.7498], ["Ga", 0.5421, 0.3213, 0.4706], ["Al", 0.5491, 0.221, 0.7917], ["O", 0.3968, 0.0106, 0.2936], ["O", 0.5372, 0.6857, 0.3281], ["O", 0.3594, 0.9948, 0.6549], ["Al", 0.9848, 0.9115, 0.6601], ["O", 0.2131, 0.3767, 0.4782], ["O", 0.7571, 0.2198, 0.5678], ["Al", 0.6889, 0.811, 0.3546], ["Al", 0.4488, 0.8845, 0.2818], ["Al", 0.5021, 0.3322, 0.5676], ["Al", 0.4867, 0.4469, 0.8466], ["O", 0.6692, 0.8988, 0.7765], ["O", 0.5407, 0.9951, 0.5635], ["O", 0.9977, 0.3, 0.5336], ["O", 0.1792, 0.6636, 0.6978], ["Ga", 0.1584, 0.6296, 0.3308], ["Ga", 0.7962, 0.0725, 0.3008], ["Ga", 0.1968, 0.2089, 0.7194], ["Ga", 0.8069, 0.4276, 0.3141], ["Al", 0.6965, 0.8117, 0.4577], ["O", 0.2513, 0.623, 0.5103], ["Al", 0.8397, 0.2655, 0.5062], ["O", 0.3463, 0.778, 0.3344], ["O", 0.0888, 0.2189, 0.3742], ["O", 0.0065, 0.6192, 0.5226], ["Ga", 0.2718, 0.1857, 0.8404], ["O", 0.3685, 0.428, 0.3827], ["Al", 0.7351, 0.3321, 0.6067], ["H", 0.4207, 0.7335, 0.2161], ["H", 0.7346, 0.4457, 0.2223], ["H", 0.6607, 0.4763, 0.2699], ["H", 0.5467, 0.5417, 0.3043], ["H", 0.8395, 0.1375, 0.8762], ["H", 0.6797, 0.5254, 0.8936], ["H", 0.9932, 0.6939, 0.917], ["H", 0.6791, 0.7076, 0.8808]]}, "definitions": "The barrier for holes is the channel's valence edge less the insulator's, and that for electrons is the insulator's conduction edge less the channel's. By our own rule, the glass's valence edge passes over one filled level for every 20 anions, which in oxides usually puts it 0.2 to 0.7 eV under the highest, and with nitrogen can put it further. Its conduction edge passes over up to as many empty levels that are spread over fewer than ten atoms.", "run_times": ["r²SCAN and HSE06 on the channel in our DFT code, 2 runs (3 to 12 atoms): 24 to 45 s each on 16 vCPUs (AMD EPYC, Intel Xeon).", "melt, quench and vibrations of the glass with PET-MAD, 6 runs (125 atoms): 1,809 to 3,033 s each on 4 vCPUs (AMD EPYC, Intel Xeon).", "r²SCAN relaxation of the glass in our DFT code, 6 runs (125 atoms): 130 to 569 s each on 16 vCPUs (AMD EPYC).", "levels of the glass in our DFT code, once with HSE06 and twice with dielectric-dependent PBE0, 6 runs (125 atoms): 205 to 572 s each on 16 vCPUs (AMD EPYC, Intel Xeon).", "melt and quench of the film with PET-MAD, 16 runs (162 atoms): 1,930 to 3,237 s each on 4 vCPUs (AMD EPYC).", "relaxation of the sheet on the film with PET-MAD and D3, 16 runs (198 atoms): 364 to 980 s each on 4 vCPUs (AMD EPYC).", "r²SCAN+rVV10 relaxation of the stack in our DFT code, 16 runs (198 atoms): 70 to 210 s each on 16 vCPUs (AMD EPYC, Intel Xeon)."]}